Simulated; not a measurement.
{"material": "amorphous SiO₂/largely crystalline HfO₂ with an oxide layer of 75% Ga and 25% Al", "family": "dipole layers between amorphous silica and largely crystalline hafnia", "design": {"dopant": "Al", "codopant": "Ga", "share": 75}, "added_cations_1e14_per_cm2": {"Al": 1.81, "Ga": 5.44}, "method": "Learned potentials made this structure. NEP89 quenched the two films, and PET-MAD relaxed them, and then, with every mass set to 25 u, melted the middle of the stack at 5000 K, held it at 3200 K for 4.5 ps, cooled it to 1400 K in 9 ps and then to 100 K, and relaxed it. r²SCAN at 500 eV (PAW, Γ point, dipole correction) then relaxed it for up to 12 steps, towards 0.12 eV/Å. Atoms tagged 0 stayed where the potentials put them, and those tagged 2 moved as one body. The undoped stacks' and crystalline oxides' values were calculated beforehand in the DFT code, with the same PAW files. A threshold shift is the vacuum step of a blank, which is the same stack with a layer of HfO₂, less this stack's.", "check_against_measurements": "This method missed its check: for six elements, differences between mean shifts were 0.32 V off, where 0.25 was allowed and predicting no change gives 0.44. That supports a large change's direction, and not its size. The other quantities are unchecked. Measured with Al alone, in other stacks: +40 mV for each 10¹⁴/cm² (Suarez-Segovia et al., IEEE Electron Device Letters), and +0.12 V for 0.56 nm of its oxide (Zheng et al., IEEE Transactions on Electron Devices, 2022). No measured shift was compared for Ga.", "limits": "There is no silicon channel, gate metal or fixed charge, and the layer was put at the interface by hand. The potentials have no explicit long-range electrostatics. PET-MAD's energies favour large dipoles more than r²SCAN's do, so it probably exaggerates differences between layers. The slab's free faces can set its gap. The melt's height is fixed by an assumed volume for each oxide, which the added thickness mostly repeats.", "note": "This is one small glass. Its step scatters from glass to glass by 0.6 to 1.2 V, depending on the layer, so only the mean of many is a prediction. A state's shares are as the DFT code divides it among the atoms, and another division would give other shares.", "zero_of_the_shifts": "The blank only adds HfO₂ to HfO₂, which should shift nothing, yet its vacuum step lies 0.26 ± 0.05 V from that of the stack with no layer, for an unknown cause. So the zero of these shifts is unsure by about that much, and those from the blank were mostly more negative than the measured ones.", "threshold_shift_of_all_cells_V": {"mean": 0.098, "standard_error": 0.073, "cells": 128, "mean_from_the_stack_with_no_layer": 0.363}, "r2SCAN": {"vacuum_step_hafnia_less_silica_eV": -1.263, "slab_gap_eV": 4.213, "highest_filled_state_shares": {"O": 0.95, "Si": 0.0, "Hf": 0.05, "Ga": 0.0, "Al": 0.0}, "lowest_empty_state_shares": {"O": 0.6, "Si": 0.04, "Hf": 0.09, "Ga": 0.25, "Al": 0.02}, "threshold_shift_V": -0.736, "largest_force_left_eV_per_angstrom": 0.064, "dopants": {"Al": {"effective_coordination_number": 4.12, "oxygen_bond_angstrom": 1.799, "share_of_its_oxygens_on_Si": 0.22, "share_of_its_oxygens_on_Hf": 0.56}, "Ga": {"effective_coordination_number": 4.15, "oxygen_bond_angstrom": 1.866, "share_of_its_oxygens_on_Si": 0.25, "share_of_its_oxygens_on_Hf": 0.6}}, "Si_O_Si_bridges": 46, "oxygens_on_one_Si": 5, "O_O_bonds": 0}, "HSE06_on_that_structure": {"vacuum_step_hafnia_less_silica_eV": -1.342, "slab_gap_eV": 5.308}, "structure_from_the_learned_potentials": {"cell_angstrom": [10.5, 10.5, 29.0], "elements": "O O O O Si O O Si O O O Si O O Si O O Si O O O O O O O O O O Si O Si O Si O O Si O Si O O O O Si O Si O O Si O O Si Si Si O O Si O O O O O Si Si O Si Si O Si Si Si O O O O O O O O O O O Hf Hf O Hf Hf O O O O O O O O O O O O O Hf O Hf O Hf O O O Hf O O O O Hf O O O O O Hf O Hf O Hf Hf Hf Hf Hf Hf Hf Hf O O O Hf Hf O O Hf O O O Hf O Hf O O O O Ga Ga O O Ga O Ga O Ga Al O Al O Ga O O", "tags": "10111101010011110011001101001001100010001001010101010111000000010100100111211111222121211122212122222212121112221111221211211111212212222222111211111111111111111111", "positions_angstrom": [[1.411, 2.023, 10.029], [8.316, 8.392, 5.66], [5.204, 4.075, 11.893], [1.77, 0.53, 12.212], [1.611, 2.043, 11.628], [8.502, 3.852, 12.536], [6.318, 6.711, 5.482], [4.627, 2.516, 11.997], [1.421, 1.264, 5.736], [6.641, 0.16, 10.444], [6.534, 1.057, 6.161], [5.37, 5.598, 6.174], [4.387, 9.387, 10.55], [4.348, 5.05, 9.729], [9.258, 9.648, 13.682], [0.306, 2.748, 12.25], [9.181, 1.003, 5.802], [1.27, 0.757, 9.033], [7.983, 10.336, 12.898], [8.694, 1.575, 11.155], [0.269, 9.429, 5.936], [5.67, 9.144, 5.968], [8.109, 7.347, 12.417], [3.246, 7.41, 9.356], [2.613, 5.385, 7.777], [6.605, 6.124, 10.693], [7.86, 4.992, 8.338], [8.038, 2.604, 7.519], [5.161, 5.494, 11.054], [3.978, 0.631, 5.937], [2.709, 4.539, 6.392], [9.178, 6.198, 10.243], [3.564, 8.008, 10.84], [3.137, 3.019, 6.69], [5.168, 0.045, 8.234], [8.206, 8.943, 8.561], [0.98, 9.968, 10.004], [0.126, 0.5, 6.319], [1.202, 4.577, 5.8], [2.591, 0.856, 8.106], [2.888, 2.948, 12.108], [9.595, 8.329, 7.982], [6.825, 8.054, 6.243], [4.334, 6.803, 11.665], [2.78, 1.459, 6.605], [4.491, 1.548, 10.633], [8.992, 4.563, 5.998], [7.953, 7.05, 10.868], [10.44, 6.802, 6.008], [6.298, 1.704, 12.479], [10.389, 5.257, 6.481], [1.154, 9.632, 11.614], [3.793, 6.082, 8.617], [10.339, 9.225, 12.489], [9.538, 3.657, 10.066], [7.428, 0.77, 11.706], [3.939, 5.173, 5.505], [8.042, 10.459, 7.995], [7.034, 8.044, 7.872], [0.086, 0.824, 7.932], [4.993, 6.322, 7.574], [9.786, 8.22, 6.367], [7.77, 4.099, 6.988], [8.053, 8.517, 10.118], [9.235, 4.966, 9.207], [5.116, 0.181, 9.887], [6.305, 4.276, 6.33], [5.329, 0.082, 6.611], [9.376, 3.003, 11.517], [7.97, 1.132, 6.883], [10.423, 5.112, 8.115], [2.234, 8.419, 11.675], [5.961, 7.592, 15.036], [9.829, 3.526, 19.783], [5.831, 7.123, 23.464], [9.999, 7.184, 19.887], [4.715, 3.544, 19.903], [7.243, 3.638, 19.502], [4.804, 0.132, 19.792], [1.719, 6.892, 18.803], [8.594, 1.872, 21.702], [1.874, 8.869, 23.09], [4.46, 0.12, 21.991], [4.376, 2.136, 13.668], [9.707, 3.622, 21.991], [6.048, 5.33, 19.299], [5.872, 5.366, 21.508], [7.919, 1.634, 17.98], [7.142, 6.954, 19.325], [9.819, 5.154, 17.804], [8.273, 7.118, 23.516], [3.021, 0.119, 23.515], [3.344, 5.37, 21.703], [2.582, 10.358, 16.357], [0.58, 7.122, 23.462], [2.59, 9.205, 18.853], [5.831, 3.619, 23.466], [0.623, 8.868, 21.505], [3.021, 3.619, 23.518], [1.873, 5.369, 23.09], [8.272, 0.119, 23.514], [7.126, 8.868, 23.092], [1.976, 4.357, 17.073], [1.874, 1.867, 23.09], [1.884, 3.807, 19.612], [0.622, 5.37, 21.504], [10.165, 0.188, 19.843], [0.676, 8.749, 19.307], [4.689, 7.254, 19.852], [3.344, 1.871, 21.702], [8.596, 8.869, 21.701], [8.593, 5.37, 21.7], [8.581, 3.602, 17.858], [7.356, 0.019, 19.833], [2.442, 1.571, 18.551], [10.083, 0.102, 14.694], [8.272, 3.621, 23.518], [5.872, 1.861, 21.508], [3.525, 7.387, 18.13], [0.621, 1.861, 21.506], [3.441, 3.483, 18.344], [10.415, 9.726, 17.626], [7.124, 1.868, 23.092], [6.316, 8.753, 19.424], [3.76, 0.16, 17.938], [0.481, 5.401, 19.324], [0.778, 0.549, 16.215], [0.721, 2.071, 19.432], [4.458, 3.621, 21.994], [6.272, 1.779, 19.417], [3.021, 7.119, 23.516], [5.872, 8.867, 21.508], [3.097, 7.152, 16.232], [9.71, 0.12, 21.989], [7.124, 5.369, 23.092], [3.344, 8.87, 21.701], [0.581, 3.621, 23.46], [4.459, 7.121, 21.991], [5.831, 0.121, 23.464], [0.58, 0.12, 23.462], [0.061, 2.167, 17.459], [6.599, 9.102, 16.05], [4.317, 5.388, 18.091], [9.71, 7.12, 21.989], [6.002, 0.231, 15.244], [1.699, 4.614, 14.552], [5.076, 8.922, 17.628], [7.673, 9.141, 17.74], [6.047, 4.572, 15.667], [2.905, 3.168, 14.243], [9.508, 3.648, 15.667], [4.888, 1.944, 17.819], [8.731, 0.013, 18.461], [1.648, 2.201, 15.259], [7.407, 7.14, 14.033], [4.25, 4.334, 15.318], [2.821, 5.496, 15.751], [0.76, 3.628, 15.935], [6.842, 4.66, 17.315], [5.973, 1.638, 14.294], [6.84, 2.963, 14.979], [8.362, 3.89, 14.307], [7.356, 5.417, 14.604], [8.442, 8.623, 14.719]]}, "structure_after_r2SCAN": {"cell_angstrom": [10.5, 10.5, 29.0], "elements": "O O O O Si O O Si O O O Si O O Si O O Si O O O O O O O O O O Si O Si O Si O O Si O Si O O O O Si O Si O O Si O O Si Si Si O O Si O O O O O Si Si O Si Si O Si Si Si O O O O O O O O O O O Hf Hf O Hf Hf O O O O O O O O O O O O O Hf O Hf O Hf O O O Hf O O O O Hf O O O O O Hf O Hf O Hf Hf Hf Hf Hf Hf Hf Hf O O O Hf Hf O O Hf O O O Hf O Hf O O O O Ga Ga O O Ga O Ga O Ga Al O Al O Ga O O", "tags": "10111101010011110011001101001001100010001001010101010111000000010100100111211111222121211122212122222212121112221111221211211111212212222222111211111111111111111111", "positions_angstrom": [[1.424, 2.045, 9.996], [8.316, 8.392, 5.66], [5.309, 4.133, 11.842], [1.902, 0.604, 12.166], [1.697, 2.111, 11.583], [8.546, 3.871, 12.433], [6.318, 6.711, 5.482], [4.72, 2.583, 11.926], [1.421, 1.264, 5.736], [6.694, 0.203, 10.423], [6.534, 1.057, 6.161], [5.37, 5.598, 6.174], [4.454, 9.406, 10.54], [4.397, 5.08, 9.725], [9.389, 9.818, 13.636], [0.393, 2.817, 12.206], [9.181, 1.003, 5.802], [1.27, 0.757, 9.033], [8.042, 10.383, 12.869], [8.806, 1.557, 11.139], [0.269, 9.429, 5.936], [5.67, 9.144, 5.968], [8.273, 7.437, 12.386], [3.271, 7.42, 9.36], [2.613, 5.385, 7.777], [6.666, 6.198, 10.698], [7.86, 4.992, 8.338], [8.038, 2.604, 7.519], [5.229, 5.55, 11.03], [3.978, 0.631, 5.937], [2.709, 4.539, 6.392], [9.218, 6.205, 10.23], [3.624, 8.036, 10.83], [3.137, 3.019, 6.69], [5.168, 0.045, 8.234], [8.206, 8.943, 8.561], [1.028, 9.977, 10.006], [0.126, 0.5, 6.319], [1.202, 4.577, 5.8], [2.591, 0.856, 8.106], [2.976, 3.047, 11.996], [9.595, 8.329, 7.982], [6.825, 8.054, 6.243], [4.39, 6.838, 11.654], [2.78, 1.459, 6.605], [4.548, 1.583, 10.595], [8.992, 4.563, 5.998], [8.028, 7.092, 10.866], [10.44, 6.802, 6.008], [6.38, 1.794, 12.415], [10.389, 5.257, 6.481], [1.266, 9.696, 11.61], [3.793, 6.082, 8.617], [10.452, 9.324, 12.482], [9.564, 3.636, 10.007], [7.494, 0.815, 11.674], [3.939, 5.173, 5.505], [8.042, 10.459, 7.995], [7.034, 8.044, 7.872], [0.086, 0.824, 7.932], [4.993, 6.322, 7.574], [9.786, 8.22, 6.367], [7.77, 4.099, 6.988], [8.082, 8.551, 10.113], [9.235, 4.966, 9.207], [5.166, 0.204, 9.877], [6.305, 4.276, 6.33], [5.329, 0.082, 6.611], [9.455, 3.006, 11.47], [7.97, 1.132, 6.883], [10.423, 5.112, 8.115], [2.319, 8.47, 11.687], [6.141, 7.785, 15.013], [10.11, 3.943, 19.551], [6.125, 7.543, 23.232], [10.28, 7.59, 19.654], [4.989, 3.96, 19.664], [7.515, 4.063, 19.313], [5.086, 0.543, 19.542], [1.998, 7.298, 18.594], [8.887, 2.292, 21.47], [2.167, 9.289, 22.858], [4.754, 0.54, 21.759], [4.466, 2.318, 13.607], [10.001, 4.042, 21.759], [6.302, 5.75, 19.077], [6.165, 5.786, 21.276], [8.208, 2.057, 17.782], [7.401, 7.374, 19.094], [10.112, 5.547, 17.551], [8.566, 7.538, 23.284], [3.315, 0.539, 23.283], [3.638, 5.79, 21.471], [2.811, 10.763, 16.137], [0.874, 7.542, 23.23], [2.864, 9.609, 18.61], [6.125, 4.039, 23.234], [0.917, 9.288, 21.273], [3.315, 4.039, 23.286], [2.166, 5.789, 22.858], [8.566, 0.539, 23.282], [7.419, 9.288, 22.86], [2.202, 4.708, 16.851], [2.167, 2.287, 22.858], [2.161, 4.221, 19.386], [0.915, 5.79, 21.272], [10.45, 0.609, 19.618], [0.966, 9.15, 19.091], [4.951, 7.642, 19.62], [3.638, 2.291, 21.47], [8.889, 9.289, 21.469], [8.886, 5.79, 21.468], [8.837, 4.026, 17.667], [7.632, 0.446, 19.637], [2.739, 1.972, 18.364], [10.181, 0.377, 14.56], [8.566, 4.041, 23.286], [6.165, 2.281, 21.276], [3.789, 7.775, 17.879], [0.915, 2.281, 21.274], [3.706, 3.889, 18.114], [10.661, 10.109, 17.425], [7.418, 2.288, 22.86], [6.574, 9.174, 19.218], [4.03, 0.568, 17.69], [0.754, 5.813, 19.089], [0.988, 0.894, 15.991], [1.005, 2.486, 19.206], [4.752, 4.041, 21.762], [6.546, 2.203, 19.192], [3.315, 7.539, 23.284], [6.166, 9.287, 21.276], [3.277, 7.506, 16.008], [10.004, 0.54, 21.757], [7.418, 5.789, 22.86], [3.638, 9.29, 21.469], [0.875, 4.041, 23.228], [4.753, 7.541, 21.76], [6.125, 0.541, 23.232], [0.874, 0.54, 23.23], [0.357, 2.552, 17.232], [6.821, 9.36, 15.908], [4.583, 5.788, 17.838], [10.003, 7.54, 21.757], [6.116, 0.463, 15.16], [1.866, 4.951, 14.344], [5.313, 9.28, 17.432], [7.92, 9.563, 17.554], [6.182, 4.831, 15.541], [3.042, 3.49, 14.049], [9.669, 3.982, 15.509], [5.161, 2.361, 17.574], [8.998, 0.423, 18.267], [1.76, 2.537, 15.008], [7.572, 7.327, 13.999], [4.398, 4.627, 15.138], [2.995, 5.852, 15.517], [0.932, 3.96, 15.776], [7.083, 5.056, 17.12], [6.069, 1.873, 14.229], [6.958, 3.175, 14.916], [8.466, 4.067, 14.189], [7.448, 5.582, 14.393], [8.65, 8.779, 14.692]]}, "run_times": ["melt and quench of 2 cells with the learned potential PET-MAD, 64 runs (164 atoms): 2,758 to 4,999 s each on 4 vCPUs (AMD EPYC, Intel Xeon).", "r²SCAN relaxation, 128 runs (164 atoms): 114 to 558 s each on 16 vCPUs (AMD EPYC, Intel Xeon).", "HSE06 single point, 4 runs (164 atoms): 427 to 525 s each on 16 vCPUs (AMD EPYC)."]}